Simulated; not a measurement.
{"formula": "Ag2PbHgBr6", "space_group": "R3", "property": "effective masses", "method": {"name": "r²SCAN+rVV10 without spin–orbit coupling or phonons, as the bare bands' conductivity masses, averaged over each edge's carriers at 300 K", "program": "The DFT code and BoltzTraP2 26.3.1", "known_error": "In our tests against HSE06 with spin–orbit coupling, r²SCAN's mean masses were 8% off for the electrons of 12 semiconductors and 13% off for the holes of nine, which were mostly too light."}, "notes": ["A carrier's mass is the harmonic mean over directions.", "The distance to the next band is the least at one k-point, among the states within 0.1 eV of the edge.", "Spin–orbit coupling on its heavy atoms can change the masses markedly.", "Coordinates of k are in the reciprocal axes of the conventional cell.", "The remaining notes are on the crystal's structure and ground state.", "r²SCAN+rVV10 puts Cu's and Ag's filled d levels too high, so such a compound's gap is typically 1 to 2 eV too narrow, and can close."], "structure": {"cell": {"a": 7.178, "c": 19.753}, "sites": [["Ag", "3a", 0, 0, 0], ["Ag", "3a", 0, 0, 0.495], ["Pb", "3a", 0, 0, 0.1886], ["Hg", "3a", 0, 0, 0.6882], ["Br", "9b", 0.0045, 0.3299, 0.0874], ["Br", "9b", 0.0218, 0.7051, 0.5926]], "relaxed_in": "r²SCAN+rVV10", "starting_structure": "a calculated one from the Alexandria database"}, "values": {"electron_mass_mₑ": 1.3, "electron_masses_by_direction_mₑ": {"in the ab plane": 1.4, "along c": 1.2}, "electron_density_of_states_mass_mₑ": 2.6, "effective_density_of_conduction_states_at_300_K_per_cm3": 1e+20, "conduction_bottom_at": "zone-boundary point k = (0, 0, 1.5)", "distance_to_the_next_conduction_band_eV": 1.76, "hole_mass_mₑ": 1.2, "hole_masses_by_direction_mₑ": {"in the ab plane": 1.4, "along c": 1.0}, "hole_density_of_states_mass_mₑ": 4.6, "effective_density_of_valence_states_at_300_K_per_cm3": 2.4e+20, "valence_top_at": "zone-boundary point k = (0, 0.5, 1)", "distance_to_the_next_valence_band_eV": 0.0}, "ground_state": {"method": "r²SCAN+rVV10", "program": "dft", "energy_above_hull_meV_per_atom": 41, "magnetic_order": "none"}, "run_times": {"this_property": ["r²SCAN+rVV10 single point with band energies, 5 runs (10 atoms, 50 k-points): from 4 s (bands at 40 k-points) to 40 s (bands at 320 k-points) on 16 vCPUs, summing to 2.1 min.", "BoltzTraP2, band interpolation and Boltzmann transport (10 atoms, 3 bands, 550 irreducible k-points): 4 s on 4 vCPUs (Intel Xeon).", "Together these used 35 vCPU-minutes."]}}